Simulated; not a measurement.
{"formula": "VRh3", "space_group": "Pm-3m", "property": "shifts of the vibrations at Γ with pressure", "method": {"name": "harmonic modes at Γ, from force constants by perturbation theory in r²SCAN, in cells with 2% less and more volume, with the shape and atoms relaxed", "program": "The DFT code, with our own scripts for the modes and their slopes", "known_error": "In our only test on a metal, Sb, the slope was nearly twice the measured one, while in 14 insulators without moments, half of 62 measured slopes, all under 10 cm⁻¹ per GPa, were met within 0.4."}, "notes": ["A Grüneisen parameter is −d ln ν/d ln V, and a slope is that times the frequency over the bulk modulus, both at zero pressure and 0 K.", "In our tests, two codes' Grüneisen parameters differed by up to 0.15 for lines above 170 cm⁻¹, and mostly by up to 0.4 for those from 90 to 150, and none under 90 was compared. For a line near 90 cm⁻¹ that pressure softens fast, they were −5.9 and −4.4.", "The k-points can move a metal's low modes far: in our tests a denser mesh raised one by half in one metal, and made a large imaginary one real in another.", "The remaining notes are on the crystal's structure and ground state.", "A real form can lie above another if it is made at high pressure or temperature. DFT can also misrank two forms, as r²SCAN puts rutile above anatase, and hcp Co above bcc."], "caution": "Some of these results are doubtful; see the notes after them.", "values": {"highest_mode_slope_cm-1_per_GPa": 1.9, "highest_mode_gruneisen_parameter": 2.31, "least_gruneisen_parameter_of_modes_from_50_cm-1": 2.31, "modes": [{"frequency_cm-1": 127, "symmetry": "T1u", "allowed_in": "infrared", "gruneisen_parameter": 6.5, "slope_cm-1_per_GPa": 3.0, "kinetic_energy_and_motion": "V 85%, Rh 15%"}, {"frequency_cm-1": 159, "symmetry": "T2u", "allowed_in": "neither Raman nor infrared", "gruneisen_parameter": 2.5, "slope_cm-1_per_GPa": 1.4, "kinetic_energy_and_motion": "Rh 100%"}, {"frequency_cm-1": 231, "symmetry": "T1u", "allowed_in": "infrared", "gruneisen_parameter": 2.31, "slope_cm-1_per_GPa": 1.9, "kinetic_energy_and_motion": "Rh 99%"}], "bulk_modulus_GPa": 279}, "structure": {"cell": {"a": 3.774}, "sites": [["V", "1a", 0, 0, 0], ["Rh", "3c", 0, 0.5, 0.5]], "relaxed_in": "r²SCAN", "starting_structure": "a measured one from the Crystallography Open Database"}, "ground_state": {"method": "r²SCAN", "program": "dft", "energy_above_hull_meV_per_atom": 9, "magnetic_order": "none"}, "notes_on_the_results": {"notes": ["If it's really a metal, free electrons largely hide the infrared lines.", "A separate calculation of its harmonic spectrum, by frozen waves, found no imaginary mode at its own wavevectors.", "The remaining notes are on the crystal's structure and ground state.", "The crystal lies 9 meV per atom above another structure of this formula, one from the Materials Project in space group P6_3/mmc."]}, "run_times": {"this_property": ["r²SCAN relaxation in a fixed cell, 3 runs (4 atoms, 4,000 k-points, 1 step): 7 to 8 s each on 4 vCPUs (AMD EPYC), summing to 23 s.", "r²SCAN DFPT Γ-point phonons with their ground state, 3 runs (4 atoms, 3,456 k-points): 1.9 to 2.4 min each on 16 vCPUs (AMD EPYC), summing to 6.5 min.", "Together these used 1.8 vCPU-hours."]}}